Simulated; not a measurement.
{"formula": "Co2Ni", "space_group": "Cmcm", "property": "surface energy and work function", "of": {"face": "(1 0 0)", "terminations": ["Ni, with Co at 1.24 Å beneath it as cut", "Co, with Co at 1.22 Å beneath it as cut"]}, "method": {"name": "r²SCAN on a slab", "program": "dft", "known_error": "In our r²SCAN tests on four faces of Fe and Ni, work functions were 0.25 to 1.0 eV too low, and Fe's mean surface energy matched measurement; other magnets' are untested."}, "notes": ["The slab was started in the crystal's magnetic order, and no other was tried at the face.", "The surface stress is rough: in our test on one face of a metal, it went from 0.8 to 1.9 N/m with the mesh and the thickness.", "The moments are sizes, for each element's outermost atoms, however deep those lie. Each is within a sphere whose radius is about 0.4 of its atom's shortest bond, so a change in that bond at the face changes the value by that alone.", "The cut breaks 58.3 Co–Ni (2.46 to 2.49 Å) and 11.7 Co–Co (2.48 Å) bonds per nm², for the two new faces together.", "The slab's two sides differ, so its energy and stress are their means, and any pair of numbers is in the order of the terminations.", "The slab is bare and stoichiometric. A learned potential (PET-OMat) chose its cut and starting positions, from which r²SCAN relaxed it, with its middle held. A reconstruction may have been missed, and no other thickness was tried.", "The remaining notes are on the crystal's structure and ground state.", "r²SCAN puts the magnetic metals Cr, Fe and Co too low in energy beside many of their compounds, so one that has been made can seem unstable, most of all where that element is among its competing phases.", "r²SCAN can give a metal moments that are too large, or that the real one lacks, and can choose the wrong order."], "values": {"mean_surface_energy_J_per_m2": 2.7, "work_function_eV": [4.46, 4.45], "mean_tensile_surface_stress_averaged_over_directions_N_per_m": 1.7, "outer_atoms_move_out_from_slab_middle_A": [{"Ni": -0.07}, {"Co": -0.08}], "moment_within_spheres_of_topmost_atoms_μB": [{"Ni": 0.87, "Co": 1.97}, {"Ni": 0.81, "Co": 2.11}], "their_moment_within_spheres_in_the_crystal_μB": [{"Ni": 0.77, "Co": 1.94}, {"Ni": 0.77, "Co": 1.94}]}, "structure": {"cell": {"a": 7.41, "b": 4.304, "c": 3.984}, "sites": [["Co", "8g", 0.1675, 0.1626, 0.25], ["Ni", "4c", 0, 0.6608, 0.25]], "relaxed_in": "r²SCAN", "starting_structure": "a calculated one from the Alexandria database", "slab": {"atoms": 18, "thickness_A": 11.1, "surface_cell": {"a": 3.98, "b": 4.3, "gamma": 90.0}}}, "ground_state": {"method": "r²SCAN", "program": "dft", "energy_above_hull_meV_per_atom": 15, "magnetic_order": "ferromagnetic"}, "notes_on_the_results": {"notes": ["Another cut of this face gives 2.71 J/m²."]}, "run_times": {"this_property": ["The learned potential PET-OMat, first guess at the structure, which DFT may not use (6 atoms): 9 s on 4 vCPUs (AMD EPYC).", "The learned potential PET-OMat, screening and relaxations of candidate slabs, 3 runs (at most 96 atoms): from 37 s (1 face) to 2.2 min (12 faces) on 16 vCPUs (AMD EPYC), summing to 3.4 min.", "r²SCAN relaxation in a fixed cell, 5 runs (spin-polarised, cell with vacuum): from 37 s (18 atoms, 81 k-points, 4 steps) to 2.2 min (36 atoms, 50 k-points, 5 steps) on 16 vCPUs (AMD EPYC), summing to 6.3 min.", "r²SCAN single point, 10 runs (spin-polarised): from 17 s (6 atoms, 2,873 k-points) to 2.1 min (36 atoms, 98 k-points, cell with vacuum) on 16 vCPUs (AMD EPYC), summing to 10 min.", "Together these used 5.3 vCPU-hours.", "These runs were for 5 cuts of its faces together."]}}